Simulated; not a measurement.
{"formula": "BeO", "crystal": "BeO", "space_group": "P6_3mc", "property": "how much a point defect lowers the lattice thermal conductivity", "of": {"defect": "Hf on Be's site", "site": "2b (0.3333, 0.6667, 0.0001)", "charge": 2, "unpaired_electrons": 0, "guest's_distance_from_that_site_in_r²SCAN_Å": 0.14, "masses_amu": {"Hf": 178.5, "Be": 9.0}, "1e20_per_cm3_as_percent_of_the_atoms": 0.069}, "series": ["Defects on Be's site in BeO, at a charge of +2, as scatterers of heat", "Hf on Be's site in BeO, at each charge, as a scatterer of heat", "Hf on Be's site in different crystals, at a charge of +2, as a scatterer of heat"], "method": {"programs": "VASP 6.6.1 for the forces, phono3py 4.13 for three-phonon scattering and the Boltzmann equation, FourPhonon 1.3 for four-phonon scattering, and our own scripts for the sum over the three lowest branches, isotope scattering (by Tamura's formula), relaxations, force constants and T-matrix", "steps": ["The defect's spin and starting structure were taken from a separate search of ours in VASP, among several structures. By that search's energies in r²SCAN, set against HSE06's band edges, this is its stable charge for Fermi levels from 0 to 5.84 eV above the valence-band top, in a gap of 9.56 eV.", "It was relaxed in r²SCAN in supercells of 72 and 192 sites, and from r²SCAN's structure in HSE06 and in PBEsol in 72, each at that method's own lattice constants, in a uniform background charge. Since one k-point can distort a defect in the small supercell, r²SCAN relaxed it there with 3 symmetric ones, and the force that one alone then leaves was taken out of the other two methods' relaxations. Its distances and stretching constants are given for the large supercell in r²SCAN, and for the small one in the other two.", "In each of those, force constants were calculated for the guest and its first neighbours, and for any far-moved or spin-bearing atoms and their neighbours, by moves of ±0.02 Å, with symmetry used for equivalent atoms. In r²SCAN's small supercell that was done for the nearest 18 atoms, out to about the second neighbours, and every method takes the outer ones' part from there. HSE06 and PBEsol take the change from the small supercell to the large one from r²SCAN. Further out, to about 7 Å, the change in the force constants comes from the defect's strain and the pure crystal's third-order constants.", "Each phonon's rate of scattering is the T-matrix's, which holds to all orders for one defect in an endless crystal (after Mingo and others, 2010). It's averaged over the defect's orientations, multiplied by the concentration, and added to the phonon's other rates. A rate that is given for a frequency is a weighted mean over the phonons within about 12% of it, each scaled to it as the fourth power (or within about 20% and as the square, for the pure crystal's). So near a sharp resonance it can be far from the rate at that very frequency. Mass and bonds interfere, so their separate parts don't add up to the whole. A resonance here is a frequency at which one scattering channel's phase shift rises through an odd multiple of π/2, where that channel scatters as strongly as it can. It may be sharp or very broad, and is counted only if the shift goes on by at least 0.1π before it falls back. The shifts are found with the crystal's spectrum smoothed over about 0.2% of its highest frequency, so a resonance that needs a sharper feature of that spectrum, such as a flat band's edge, isn't counted. In 200 tests on coarser grids of frequencies and wavevectors, 96% gave the same result within 3%. In the others the lowest resonance moved by up to 60%, or was found on only one grid.", "The pure crystal was relaxed in each method, at 0 K and with no thermal expansion. HSE06's was relaxed in r²SCAN with the hybrid's change in the forces and stress added, as found in a supercell of 72 atoms.", "Its harmonic force constants come from moving each atom by ±0.02 Å, in r²SCAN in a supercell of 192 atoms. HSE06's and PBEsol's are those, plus the method's own difference from r²SCAN in 72 atoms. Each supercell has one k-point, away from Γ, and a cutoff of 420 eV. The dipoles' long-range part has VASP's Born charges in PBEsol, and the electronic permittivity in r²SCAN from our DFT code. It's multiplied by 0.97 in HSE06 and 0.87 in PBEsol, as fitted to their distant force constants.", "Its third- and fourth-order constants were fitted to the forces in small, randomly shaken supercells, in r²SCAN and in PBEsol. HSE06 has no fit of its own. It takes r²SCAN's, with the third order multiplied by 1.06, the ratio of the two methods' cubic forces in one shaken supercell.", "The conductivity is the lattice's alone, with three-phonon, four-phonon and natural isotope scattering, and is a mean over directions unless one is named. Relaxation times were summed over a mesh of 10,625 wavevectors, except in the three lowest branches, which our own script summed over 6,000 distinct ones that crowd towards Γ. There the three- and four-phonon rates are interpolated, with the three-phonon ones near Γ calculated on meshes two and four times as fine. For longer waves than were calculated, both are taken to fall as the square of the frequency. What the full solution of the Boltzmann equation adds to the relaxation times' result was taken from a mesh of 2,025 wavevectors, and the tunnelling between branches was added."], "known_error": "This method missed our pass mark against measurements at 300 K. For 11 impurities that give few free carriers, r²SCAN's added thermal resistivity is typically off by a factor of 1.6, either way, where the mark was 1.5. The worst three are off by 2.5 to 3, and the conductivity itself typically by 22%. Of 21 pairs of their samples that differ clearly, 15 are in the right order. A twelfth impurity gave no result. No oxide is in that check. It's much worse for dopants that give free carriers. For five in Si, 3C-SiC and GaN, the measured added resistivity is typically four times r²SCAN's, and can be far more, probably because the carriers' own scattering is left out. So these values aren't those of a crystal with that many free carriers. The change in the force constants is cut off beyond the nearest atoms, in every method alike. Against r²SCAN's own forces for a frozen sound wave, on ten dopants, that put the bonds' part of the scattering off by about 10% in the middle of the acoustic band, and by a typical factor of 1.5 (2.7 at worst) at the lowest frequencies tested, either way. Against published calculations of 12 defects, r²SCAN's added resistivity is within 40% for nine. For three shallow dopants it's about two to four times smaller than theirs, which we haven't explained."}, "results": {"r²SCAN": {"mean_conductivity_at_300_K_without_free_carriers_W_per_m_K": {"pure": 348, "1e17 per cm³": 346, "1e18 per cm³": 333, "1e19 per cm³": 274, "1e20 per cm³": 118, "1e21 per cm³": 22.7}, "defects_per_cm3_that_lower_it_by": {"a tenth": 3.3e+18, "half": 4.7e+19}, "with_1e20_defects_per_cm3": {"fall_at_300_K_percent": 66, "added_thermal_resistivity_at_300_K_m_K_per_kW": 5.6, "conductivity_at_300_K_with_part_of_the_scattering_W_per_m_K": {"the change of mass alone": 179, "the change of the bonds alone": 141}, "other_conductivities_W_per_m_K": {"across c, at 300 K": {"pure": 346, "with_defects": 116}, "along c, at 300 K": {"pure": 353, "with_defects": 124}, "at 200 K": {"pure": 692, "with_defects": 124}, "at 400 K": {"pure": 228, "with_defects": 105}, "at 600 K": {"pure": 131, "with_defects": 79.6}, "with boundaries that limit free paths to 20 nm, at 300 K": {"pure": 55.0, "with_defects": 40.8}, "with boundaries that limit free paths to 100 nm, at 300 K": {"pure": 155, "with_defects": 79.8}, "with boundaries that limit free paths to 1000 nm, at 300 K": {"pure": 291, "with_defects": 107}}, "below_which_half_of_the_heat_is_carried_by_relaxation_times_at_300_K": {"frequency_THz": {"pure": 11}, "free_path_nm": {"pure": 87}}, "mean_scattering_rates_of_phonons_at_300_K_per_ns": {"3 THz": {"by_the_defects": 1300, "by_their_mass_alone": 180, "by_their_bonds_alone": 4.5, "in_the_pure_crystal": 11}, "4 THz": {"by_the_defects": 150, "by_their_mass_alone": 620, "by_their_bonds_alone": 19, "in_the_pure_crystal": 22}, "6 THz": {"by_the_defects": 83, "by_their_mass_alone": 74, "by_their_bonds_alone": 230, "in_the_pure_crystal": 56}, "8 THz": {"by_the_defects": 95, "by_their_mass_alone": 46, "by_their_bonds_alone": 220, "in_the_pure_crystal": 85}, "12 THz": {"by_the_defects": 120, "by_their_mass_alone": 47, "by_their_bonds_alone": 110, "in_the_pure_crystal": 73}, "16 THz": {"by_the_defects": 160, "by_their_mass_alone": 56, "by_their_bonds_alone": 130, "in_the_pure_crystal": 89}}}, "lowest_resonance": {"frequency_THz": 1.6}, "the_guest's_neighbours": [{"to": "3 O", "distance_Å": 1.91, "stretching_constant_eV_per_Å2": 24.7}, {"to": "1 O", "distance_Å": 1.95, "stretching_constant_eV_per_Å2": 19.2}], "Be's_neighbours_in_the_pure_crystal": [{"to": "3 O", "distance_Å": 1.64, "stretching_constant_eV_per_Å2": 5.0}, {"to": "1 O", "distance_Å": 1.65, "stretching_constant_eV_per_Å2": 4.6}], "principal_stiffnesses_against_moving_that_atom_alone_eV_per_Å2": {"Hf": [33.2, 44.3, 44.3], "Be in the pure crystal": [15.8, 16.9, 16.9]}}, "HSE06": {"mean_conductivity_at_300_K_without_free_carriers_W_per_m_K": {"pure": 377, "1e17 per cm³": 375, "1e18 per cm³": 362, "1e19 per cm³": 296, "1e20 per cm³": 126, "1e21 per cm³": 24.2}, "defects_per_cm3_that_lower_it_by": {"a tenth": 3.3e+18, "half": 4.6e+19}, "with_1e20_defects_per_cm3": {"fall_at_300_K_percent": 67, "added_thermal_resistivity_at_300_K_m_K_per_kW": 5.3, "conductivity_at_300_K_with_part_of_the_scattering_W_per_m_K": {"the change of mass alone": 187, "the change of the bonds alone": 151}, "other_conductivities_W_per_m_K": {"across c, at 300 K": {"pure": 374, "with_defects": 123}, "along c, at 300 K": {"pure": 385, "with_defects": 132}, "at 200 K": {"pure": 749, "with_defects": 131}, "at 400 K": {"pure": 249, "with_defects": 113}, "at 600 K": {"pure": 146, "with_defects": 87.3}, "with boundaries that limit free paths to 20 nm, at 300 K": {"pure": 56.8, "with_defects": 42.1}, "with boundaries that limit free paths to 100 nm, at 300 K": {"pure": 162, "with_defects": 83.1}, "with boundaries that limit free paths to 1000 nm, at 300 K": {"pure": 312, "with_defects": 112}}, "below_which_half_of_the_heat_is_carried_by_relaxation_times_at_300_K": {"frequency_THz": {"pure": 11}, "free_path_nm": {"pure": 92}}, "mean_scattering_rates_of_phonons_at_300_K_per_ns": {"3 THz": {"by_the_defects": 870, "by_their_mass_alone": 150, "by_their_bonds_alone": 5.4, "in_the_pure_crystal": 12}, "4 THz": {"by_the_defects": 180, "by_their_mass_alone": 710, "by_their_bonds_alone": 96, "in_the_pure_crystal": 22}, "6 THz": {"by_the_defects": 100, "by_their_mass_alone": 80, "by_their_bonds_alone": 240, "in_the_pure_crystal": 51}, "8 THz": {"by_the_defects": 99, "by_their_mass_alone": 48, "by_their_bonds_alone": 220, "in_the_pure_crystal": 75}, "12 THz": {"by_the_defects": 120, "by_their_mass_alone": 47, "by_their_bonds_alone": 110, "in_the_pure_crystal": 73}, "16 THz": {"by_the_defects": 140, "by_their_mass_alone": 66, "by_their_bonds_alone": 100, "in_the_pure_crystal": 85}}}, "lowest_resonance": {"frequency_THz": 2.5}, "the_guest's_neighbours": [{"to": "3 O", "distance_Å": 1.9, "stretching_constant_eV_per_Å2": 26.4}, {"to": "1 O", "distance_Å": 1.94, "stretching_constant_eV_per_Å2": 20.5}], "Be's_neighbours_in_the_pure_crystal": [{"to": "3 O", "distance_Å": 1.64, "stretching_constant_eV_per_Å2": 5.5}, {"to": "1 O", "distance_Å": 1.65, "stretching_constant_eV_per_Å2": 5.1}], "principal_stiffnesses_against_moving_that_atom_alone_eV_per_Å2": {"Hf": [33.2, 44.9, 44.9], "Be in the pure crystal": [16.7, 17.8, 17.8]}}, "PBEsol": {"mean_conductivity_at_300_K_without_free_carriers_W_per_m_K": {"pure": 366, "1e17 per cm³": 365, "1e18 per cm³": 352, "1e19 per cm³": 290, "1e20 per cm³": 127, "1e21 per cm³": 24.8}, "defects_per_cm3_that_lower_it_by": {"a tenth": 3.4e+18, "half": 4.8e+19}, "with_1e20_defects_per_cm3": {"fall_at_300_K_percent": 65, "added_thermal_resistivity_at_300_K_m_K_per_kW": 5.2, "conductivity_at_300_K_with_part_of_the_scattering_W_per_m_K": {"the change of mass alone": 179, "the change of the bonds alone": 154}, "other_conductivities_W_per_m_K": {"across c, at 300 K": {"pure": 362, "with_defects": 123}, "along c, at 300 K": {"pure": 376, "with_defects": 134}, "at 200 K": {"pure": 738, "with_defects": 134}, "at 400 K": {"pure": 241, "with_defects": 112}, "at 600 K": {"pure": 140, "with_defects": 85.4}, "with boundaries that limit free paths to 20 nm, at 300 K": {"pure": 55.7, "with_defects": 41.7}, "with boundaries that limit free paths to 100 nm, at 300 K": {"pure": 158, "with_defects": 82.5}, "with boundaries that limit free paths to 1000 nm, at 300 K": {"pure": 301, "with_defects": 112}}, "below_which_half_of_the_heat_is_carried_by_relaxation_times_at_300_K": {"frequency_THz": {"pure": 10}, "free_path_nm": {"pure": 91}}, "mean_scattering_rates_of_phonons_at_300_K_per_ns": {"3 THz": {"by_the_defects": 730, "by_their_mass_alone": 220, "by_their_bonds_alone": 5.3, "in_the_pure_crystal": 12}, "4 THz": {"by_the_defects": 210, "by_their_mass_alone": 530, "by_their_bonds_alone": 78, "in_the_pure_crystal": 22}, "6 THz": {"by_the_defects": 93, "by_their_mass_alone": 74, "by_their_bonds_alone": 230, "in_the_pure_crystal": 49}, "8 THz": {"by_the_defects": 96, "by_their_mass_alone": 45, "by_their_bonds_alone": 200, "in_the_pure_crystal": 70}, "12 THz": {"by_the_defects": 120, "by_their_mass_alone": 54, "by_their_bonds_alone": 100, "in_the_pure_crystal": 74}, "16 THz": {"by_the_defects": 130, "by_their_mass_alone": 66, "by_their_bonds_alone": 100, "in_the_pure_crystal": 94}}}, "lowest_resonance": {"frequency_THz": 2.5}, "the_guest's_neighbours": [{"to": "3 O", "distance_Å": 1.9, "stretching_constant_eV_per_Å2": 25.1}, {"to": "1 O", "distance_Å": 1.94, "stretching_constant_eV_per_Å2": 19.9}], "Be's_neighbours_in_the_pure_crystal": [{"to": "3 O", "distance_Å": 1.65, "stretching_constant_eV_per_Å2": 5.6}, {"to": "1 O", "distance_Å": 1.65, "stretching_constant_eV_per_Å2": 5.1}], "principal_stiffnesses_against_moving_that_atom_alone_eV_per_Å2": {"Hf": [32.0, 42.4, 42.4], "Be in the pure crystal": [16.0, 17.0, 17.0]}}}, "agreement": "At 300 K, 1e20 of these defects per cm³ lower the mean conductivity by 66% in r²SCAN, 67% in HSE06 and 65% in PBEsol. So the methods agree closely on the added resistivity, whose largest value is 1.08 times the smallest. Beside that of the Be that it replaces, the guest's mean stiffness is 145% higher in r²SCAN, 136% higher in HSE06 and 133% higher in PBEsol. In r²SCAN the change of the bonds alone scatters more than that of mass; in HSE06 and PBEsol the changes of mass and of the bonds scatter about equally. The lowest resonance is at 1.6 THz in r²SCAN, 2.5 THz in HSE06 and 2.5 THz in PBEsol.", "structure": {"host": {"cell_in_Å": {"r²SCAN": {"a": 2.693, "c": 4.374}, "HSE06": {"a": 2.684, "c": 4.36}, "PBEsol": {"a": 2.694, "c": 4.376}}, "sites_in_r²SCAN": [["Be", "2b", 0.3333, 0.6667, 0.0001], ["O", "2b", 0.3333, 0.6667, 0.3779]], "starting_structure": "a measured one from the Crystallography Open Database"}, "the_guest's_place_in_r²SCAN_as_fractions_of_the_cell": [0.332, 0.666, 0.968], "nearby_atoms_in_r²SCAN_in_Å_from_the_guest_with_x_along_a_and_y_in_the_plane_of_a_and_b": [["Hf", 0.0, 0.0, 0.0], ["O", 1.61, -0.92, -0.47], ["O", 0.0, 1.85, -0.47], ["O", -1.6, -0.92, -0.47], ["O", 0.0, 0.0, 1.95], ["O", 0.0, 0.0, -2.37], ["Be", 1.46, -0.84, -2.17], ["Be", 0.0, 1.68, -2.17], ["Be", -1.45, -0.84, -2.17], ["Be", -2.84, 0.0, 0.16], ["Be", -1.42, -2.46, 0.16], ["Be", -1.42, 2.46, 0.16], ["Be", 1.42, -2.46, 0.16], ["Be", 2.84, 0.0, 0.16], ["Be", 1.42, 2.46, 0.16], ["Be", 1.42, -0.82, 2.42], ["Be", 0.0, 1.64, 2.42], ["Be", -1.41, -0.82, 2.42]]}, "notes": {"on all the methods": ["These values are for this defect alone, spread at random, with no clusters or precipitates. The higher concentrations may be far more than the crystal can dissolve.", "A charged defect comes with free carriers or with other defects that balance its charge, and their own scattering is left out, as is any heat that carriers conduct. For a shallow dopant, the free carriers can scatter more than the dopant does.", "The charge's pull on the ions is included only within the supercell. In 16 tests in r²SCAN, carrying it on to 11 Å by Coulomb's law typically raised the added resistivity by about 10% (from −4 to +21%), so it's probably a little low here, unless other charges screen that pull. The rates at the lowest frequencies typically rose by half, and at most nearly threefold, while some others fell. In 56 more tests it moved the lowest resonance by over 10% in about a tenth, and at most by a factor of two.", "Spin–orbit coupling is left out.", "In r²SCAN, the added resistivity at 1e20 per cm³ changes by 0.82% without the finest mesh of wavevectors, by relaxation times, and by 3.5% if the second neighbours' own force constants come from the strain alone.", "The pure crystal's own force constants and scattering rates were calculated once beforehand, in 112 core-hours, which the runs below leave out.", "VASP prints its BRMIX warning once in a charged cell's first, rough run, since that starts from neutral atoms' density. That one is harmless."], "on r²SCAN": ["An atom beside the defect is held so loosely that it would move by 0.29 Å (root mean square) along its softest direction at 300 K, against 0.05 Å in the pure crystal. Harmonic force constants describe that poorly, so these values are rough."], "on HSE06": ["One distortion of the atoms around the defect is nearly unstable, with 4.5% of its stiffness in the pure crystal. Small errors in the force constants then matter much, so these values are rough."], "on PBEsol": ["One distortion of the atoms around the defect is nearly unstable, with 4.5% of its stiffness in the pure crystal. Small errors in the force constants then matter much, so these values are rough."]}, "run_times": ["r²SCAN relaxation in VASP (72 atoms): 493 s on 32 vCPUs (Intel Xeon).", "r²SCAN relaxation in VASP, 2 runs (72 to 192 atoms): 50 to 1,491 s each on 16 vCPUs (AMD EPYC, Intel Xeon).", "r²SCAN force constants in VASP, 4 runs (72 to 192 atoms): 808 to 1,833 s each on 16 vCPUs (AMD EPYC, Intel Xeon).", "the change in the force constants, and the supercell's stability, 5 runs: 2 to 3 s each on 4 vCPUs (AMD EPYC).", "the T-matrix, and the Boltzmann equation in phono3py, 3 runs: 213 to 294 s each on 16 vCPUs (AMD EPYC, Intel Xeon).", "the scattering's phase shifts, for any resonances, 3 runs: 55 to 92 s each on 16 vCPUs (AMD EPYC).", "HSE06 relaxation in VASP (72 atoms): 266 s on 16 vCPUs (AMD EPYC).", "HSE06 force constants in VASP (72 atoms): 1,380 s on 16 vCPUs (AMD EPYC).", "PBEsol relaxation in VASP (72 atoms): 103 s on 16 vCPUs (AMD EPYC).", "PBEsol force constants in VASP (72 atoms): 218 s on 16 vCPUs (AMD EPYC)."]}